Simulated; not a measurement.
{"formula": "YbFe4Al8", "space_group": "I4/mmm", "property": "shifts of the vibrations at Γ with pressure", "method": {"name": "harmonic modes at Γ, from force constants by displacements in r²SCAN, in cells with 2% less and more volume, with the shape and atoms relaxed, in the same magnetic order", "program": "The DFT code, with our own scripts for the modes and their slopes", "known_error": "In our only test on a metal, Sb, the slope was nearly twice the measured one, while in 14 insulators without moments, half of 62 measured slopes, all under 10 cm⁻¹ per GPa, were met within 0.4."}, "notes": ["A Grüneisen parameter is −d ln ν/d ln V, and a slope is that times the frequency over the bulk modulus, both at zero pressure and 0 K.", "In our tests, two codes' Grüneisen parameters differed by up to 0.15 for lines above 170 cm⁻¹, and mostly by up to 0.4 for those from 90 to 150, and none under 90 was compared. For a line near 90 cm⁻¹ that pressure softens fast, they were −5.9 and −4.4.", "In our tests on 20 non-magnetic metals in r²SCAN, 1.5 times the k-points along each axis changed the highest line's Grüneisen parameter by 3% or less in 18, and by 10 and 14% in the other two.", "The k-points can move a metal's low modes far: in our tests a denser mesh raised one by half in one metal, and made a large imaginary one real in another.", "The values leave out spin–orbit coupling.", "The remaining notes are on the crystal's structure and ground state.", "r²SCAN binds trivalent Yb too weakly, by about 0.6 eV for each Yb atom beyond its usual error, and divalent YbCl₂ by 0.4, in our tests against measurement. It also puts Yb's filled 4f levels too high, which narrows the gap of a compound of divalent Yb or closes it.", "r²SCAN can give a metal moments that are too large, or that the real one lacks, and can choose the wrong order."], "caution": "Some of these results are doubtful; see the notes after them.", "values": {"highest_mode_slope_cm-1_per_GPa": 5.8, "highest_mode_gruneisen_parameter": 1.63, "least_gruneisen_parameter_of_modes_from_50_cm-1": 0.85, "modes": [{"frequency_cm-1": 114, "symmetry": "A2u", "allowed_in": "infrared", "gruneisen_parameter": 1.9, "slope_cm-1_per_GPa": 2.0, "kinetic_energy_and_motion": "Yb 69%, Fe 22%"}, {"frequency_cm-1": 115, "symmetry": "Eu", "allowed_in": "infrared", "gruneisen_parameter": 1.5, "slope_cm-1_per_GPa": 1.6, "kinetic_energy_and_motion": "Yb 64%, Fe 24%"}, {"frequency_cm-1": 157, "symmetry": "B1u", "allowed_in": "neither Raman nor infrared", "gruneisen_parameter": 1.1, "slope_cm-1_per_GPa": 1.6, "kinetic_energy_and_motion": "Fe 100%"}, {"frequency_cm-1": 178, "symmetry": "Eg", "allowed_in": "Raman", "gruneisen_parameter": 1.52, "slope_cm-1_per_GPa": 2.4, "kinetic_energy_and_motion": "Al 100%"}, {"frequency_cm-1": 185, "symmetry": "B2u", "allowed_in": "neither Raman nor infrared", "gruneisen_parameter": 1.44, "slope_cm-1_per_GPa": 2.4, "kinetic_energy_and_motion": "Al 100%"}, {"frequency_cm-1": 187, "symmetry": "B1u", "allowed_in": "neither Raman nor infrared", "gruneisen_parameter": 2.02, "slope_cm-1_per_GPa": 3.4, "kinetic_energy_and_motion": "Fe 100%"}, {"frequency_cm-1": 198, "symmetry": "B1g", "allowed_in": "Raman", "gruneisen_parameter": 0.87, "slope_cm-1_per_GPa": 1.6, "kinetic_energy_and_motion": "Al 100%"}, {"frequency_cm-1": 200, "symmetry": "A1u", "allowed_in": "neither Raman nor infrared", "gruneisen_parameter": 2.14, "slope_cm-1_per_GPa": 3.9, "kinetic_energy_and_motion": "Fe 100%"}, {"frequency_cm-1": 211, "symmetry": "A2u", "allowed_in": "infrared", "gruneisen_parameter": 1.22, "slope_cm-1_per_GPa": 2.3, "kinetic_energy_and_motion": "Fe 54%, Al 45%"}, {"frequency_cm-1": 212, "symmetry": "Eu", "allowed_in": "infrared", "gruneisen_parameter": 1.14, "slope_cm-1_per_GPa": 2.2, "kinetic_energy_and_motion": "Fe 89%"}, {"frequency_cm-1": 240, "symmetry": "B2u", "allowed_in": "neither Raman nor infrared", "gruneisen_parameter": 0.85, "slope_cm-1_per_GPa": 1.9, "kinetic_energy_and_motion": "Fe 95%"}, {"frequency_cm-1": 243, "symmetry": "Eu", "allowed_in": "infrared", "gruneisen_parameter": 1.66, "slope_cm-1_per_GPa": 3.7, "kinetic_energy_and_motion": "Al 77%, Fe 23%"}, {"frequency_cm-1": 250, "symmetry": "Eu", "allowed_in": "infrared", "gruneisen_parameter": 0.98, "slope_cm-1_per_GPa": 2.2, "kinetic_energy_and_motion": "Fe 54%, Al 43%"}, {"frequency_cm-1": 255, "symmetry": "B2g", "allowed_in": "Raman", "gruneisen_parameter": 2.53, "slope_cm-1_per_GPa": 5.8, "kinetic_energy_and_motion": "Al 100%"}, {"frequency_cm-1": 262, "symmetry": "A2u", "allowed_in": "infrared", "gruneisen_parameter": 1.36, "slope_cm-1_per_GPa": 3.2, "kinetic_energy_and_motion": "Fe 82%, Al 18%"}, {"frequency_cm-1": 266, "symmetry": "A1g", "allowed_in": "Raman", "gruneisen_parameter": 1.47, "slope_cm-1_per_GPa": 3.5, "kinetic_energy_and_motion": "Al 100%"}, {"frequency_cm-1": 268, "symmetry": "A2g", "allowed_in": "neither Raman nor infrared", "gruneisen_parameter": 1.59, "slope_cm-1_per_GPa": 3.9, "kinetic_energy_and_motion": "Al 100%"}, {"frequency_cm-1": 270, "symmetry": "Eu", "allowed_in": "infrared", "gruneisen_parameter": 1.29, "slope_cm-1_per_GPa": 3.2, "kinetic_energy_and_motion": "Al 63%, Fe 34%"}, {"frequency_cm-1": 303, "symmetry": "B1g", "allowed_in": "Raman", "gruneisen_parameter": 1.5, "slope_cm-1_per_GPa": 4.1, "kinetic_energy_and_motion": "Al 100%"}, {"frequency_cm-1": 306, "symmetry": "A1g", "allowed_in": "Raman", "gruneisen_parameter": 1.5, "slope_cm-1_per_GPa": 4.2, "kinetic_energy_and_motion": "Al 100%"}, {"frequency_cm-1": 320, "symmetry": "A2g", "allowed_in": "neither Raman nor infrared", "gruneisen_parameter": 1.5, "slope_cm-1_per_GPa": 4.3, "kinetic_energy_and_motion": "Al 100%"}, {"frequency_cm-1": 332, "symmetry": "Eu", "allowed_in": "infrared", "gruneisen_parameter": 1.56, "slope_cm-1_per_GPa": 4.7, "kinetic_energy_and_motion": "Al 80%, Fe 20%"}, {"frequency_cm-1": 347, "symmetry": "Eg", "allowed_in": "Raman", "gruneisen_parameter": 1.28, "slope_cm-1_per_GPa": 4.0, "kinetic_energy_and_motion": "Al 100%"}, {"frequency_cm-1": 352, "symmetry": "B2g", "allowed_in": "Raman", "gruneisen_parameter": 2.33, "slope_cm-1_per_GPa": 7.4, "kinetic_energy_and_motion": "Al 100%"}, {"frequency_cm-1": 354, "symmetry": "A2u", "allowed_in": "infrared", "gruneisen_parameter": 1.34, "slope_cm-1_per_GPa": 4.3, "kinetic_energy_and_motion": "Al 93%"}, {"frequency_cm-1": 355, "symmetry": "B2u", "allowed_in": "neither Raman nor infrared", "gruneisen_parameter": 1.35, "slope_cm-1_per_GPa": 4.3, "kinetic_energy_and_motion": "Al 95%"}, {"frequency_cm-1": 389, "symmetry": "Eu", "allowed_in": "infrared", "gruneisen_parameter": 1.63, "slope_cm-1_per_GPa": 5.8, "kinetic_energy_and_motion": "Al 81%, Fe 19%"}], "bulk_modulus_GPa": 110, "percent_change_of_axes_for_1_percent_of_volume": {"a": 0.34, "c": 0.33}}, "structure": {"cell": {"a": 8.706, "c": 4.998}, "sites": [["Yb", "2a", 0, 0, 0], ["Fe", "8f", 0.25, 0.25, 0.25], ["Al", "8i", 0.3394, 0, 0], ["Al", "8j", 0.277, 0.5, 0]], "relaxed_in": "r²SCAN", "starting_structure": "a calculated one from the Materials Project"}, "ground_state": {"method": "r²SCAN", "program": "dft", "energy_above_hull_meV_per_atom": 0, "magnetic_order": "ferromagnetic"}, "notes_on_the_results": {"notes": ["If it's really a metal, free electrons largely hide the infrared lines.", "Its stability wasn't tested further by a spectrum from frozen waves.", "The remaining notes are on the crystal's structure and ground state.", "Spin–orbit coupling takes the ground state's density of states at the Fermi level from 0.54 to 0.68 per eV per atom."]}, "run_times": {"this_property": ["r²SCAN relaxation in a fixed cell, 5 runs (13 atoms, 500 k-points, spin-polarised): from 87 s (2 steps) to 2.1 min (3 steps) on 16 vCPUs (AMD EPYC), summing to 8.7 min.", "r²SCAN finite-difference Γ-point phonons with their ground state, 3 runs (13 atoms, 500 k-points, spin-polarised): 5.0 to 14 min each on 16 vCPUs, summing to 31 min.", "Together these used 11 vCPU-hours."]}}